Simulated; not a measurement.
{"formula": "SrRu2AsP", "space_group": "I4mm", "property": "electric field gradients and quadrupole couplings", "method": {"name": "r²SCAN", "program": "dft", "known_error": "In our tests on 74 crystals, 83 quadrupole couplings of various elements lay typically 10% from the measured ones, and within 25% four times in five, though small ones can be far off."}, "notes": ["The gradients are for atoms at rest. Vzz is the tensor's principal value of largest size. A coupling is the size of eQVzz/h, for the isotope's tabulated quadrupole moment Q (Stone, IAEA, INDC(NDS)-0833, 2021)."], "caution": "Some of these results are doubtful; see the notes after them.", "structure": {"cell": {"a": 4.09, "c": 11.423}, "sites": [["Sr", "2a", 0, 0, 0], ["Ru", "4b", 0, 0.5, 0.2428], ["As", "2a", 0, 0, 0.3565], ["P", "2a", 0, 0, 0.6501]], "relaxed_in": "r²SCAN", "starting_structure": "a calculated one from the Open Quantum Materials Database"}, "values": {"sites": {"Sr": {"Vzz_1e21_V_per_m2": -4.81, "asymmetry": 0.0, "isotope": "87Sr", "quadrupole_coupling_size_MHz": 35.5, "highest_NQR_line_MHz": 5.91}, "Ru": {"Vzz_1e21_V_per_m2": 4.95, "asymmetry": 0.38, "isotope": "101Ru", "quadrupole_coupling_size_MHz": 55.1, "highest_NQR_line_MHz": 16.1}, "As": {"Vzz_1e21_V_per_m2": -1.64, "asymmetry": 0.0, "Vzz_axis": "along c", "isotope": "75As", "quadrupole_coupling_size_MHz": 12.3, "highest_NQR_line_MHz": 6.15}, "P": {"Vzz_1e21_V_per_m2": 0.97, "asymmetry": 0.0}}}, "ground_state": {"method": "r²SCAN", "program": "dft", "energy_above_hull_meV_per_atom": 0, "magnetic_order": "none"}, "notes_on_the_results": {"notes": ["By Löwdin's projections, As's p orbital along the axis of Vzz holds 1.19 electrons, and the two across it 1.17 each on average. These counts move charge from anions to cations, so they compare only between sites with like neighbours, and to about 0.03 electron. In our tests an imbalance of under 0.2 electron followed the gradient poorly.", "At Sr, Ru and P, a coarser mesh of k-points may change the gradient by up to a quarter, or by 0.04 × 10²¹ V/m² where it is small."]}, "run_times": {"this_property": ["r²SCAN single point with electric field gradients, 2 runs (5 atoms): 23 s (1,944 k-points) and 41 s (4,000 k-points) on 4 vCPUs (AMD EPYC).", "r²SCAN single point (5 atoms, 864 k-points): 13 s on 4 vCPUs (AMD EPYC).", "Together these used 5.1 vCPU-minutes."]}}